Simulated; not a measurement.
{"formula": "Na5Hf2F13", "space_group": "C2/m", "property": "band gap under pressure", "method": {"name": "r²SCAN, from cells of slightly less and more volume with the shape and atoms relaxed, at 0 K", "program": "dft", "known_error": "In our tests of r²SCAN on nine mostly stiff crystals without moments, the gap's dE/d ln V was on average 1.0 eV from the measured one and its dE/dP 7 meV per GPa, though a soft crystal's error per GPa can be many times that."}, "notes": ["The slopes leave out spin–orbit coupling, which can change them.", "The remaining notes are on the crystal's structure and ground state.", "The gap of a halide in r²SCAN is typically 25 to 35% too narrow, by our tests."], "values": {"gap_slope_with_pressure_meV_per_GPa": 68.6, "gap_slope_with_log_volume_eV": -3.57, "least_direct_gap_slope_with_log_volume_eV": -3.61, "hydrostatic_bulk_modulus_GPa": 52.0}, "structure": {"cell": {"a": 11.526, "b": 5.476, "c": 8.376, "beta": 97.25}, "sites": [["Na", "2a", 0, 0, 0], ["Na", "4i", 0.164, 0, 0.4278], ["Na", "4i", 0.2777, 0, 0.8456], ["Hf", "4i", 0.4268, 0, 0.2558], ["F", "2d", 0, 0.5, 0.5], ["F", "8j", 0.0619, 0.2618, 0.2498], ["F", "8j", 0.1337, 0.2741, 0.9303], ["F", "8j", 0.1814, 0.2624, 0.6429]], "relaxed_in": "r²SCAN", "starting_structure": "a measured one from the Crystallography Open Database"}, "ground_state": {"method": "r²SCAN", "program": "dft", "energy_above_hull_meV_per_atom": 0, "band_gap_eV": 7.59, "band_gap_with_spin_orbit_eV": 7.59, "magnetic_order": "none"}, "notes_on_the_results": {"notes": ["With 2% less and more volume (steps of 0.02 in ln V), and the shape and atoms relaxed, the pressure changes by +1.10 and −0.98 GPa, which is a bulk modulus of 52.0 GPa. Each 1% of volume changes a by 0.38%, b by 0.33% and c by 0.30%, and the angles too.", "The r²SCAN gap changes by +70 meV when squeezed and by −73 meV when stretched, so dE/d ln V is −3.57 eV and dE/dP is 68.6 meV per GPa.", "The least direct gap changes by +71 meV when squeezed and by −74 meV when stretched, so its dE/d ln V is −3.61 eV and its dE/dP is 69.5 meV per GPa."]}, "run_times": {"this_property": ["r²SCAN relaxation in a fixed cell, 7 runs (20 atoms, 180 k-points): from 15 s (2 steps) to 28 s (4 steps) on 16 vCPUs (AMD EPYC), summing to 2.5 min.", "r²SCAN single point with band energies, 3 runs (20 atoms, 36 k-points, bands at 52 k-points): 9 s each on 16 vCPUs (AMD EPYC), summing to 27 s.", "Together these used 48 vCPU-minutes."]}}